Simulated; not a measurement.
{"formula": "Yb3Ga8", "space_group": "Immm", "property": "relaxed structure and formation energy", "method": {"name": "r²SCAN", "program": "dft", "known_error": "On alloys and other crystals with few anions or none in our tests, it missed measured formation enthalpies by 0.05 eV per atom and volumes by 1.5% on average."}, "notes": ["A learned potential took the relaxation's first steps, and DFT finished it. No distortion of lower symmetry was looked for, except any that an order of spins or orbitals brings, so the crystal may be unstable against one.", "The hull is built from a list of measured and predicted phases of these elements, in the same method. Most of those were relaxed by a learned potential and then loosely by DFT, which in a few left the potential's cell as it was.", "The states at the Fermi level are averaged over about 0.1 eV.", "A label such as Yb1 counts that element's sites, in the structure's order.", "The formation energy is relative to fcc Yb and α-Ga.", "Our list of phases has no other structure of this formula, so none was compared.", "r²SCAN binds trivalent Yb too weakly, by about 0.6 eV for each Yb atom beyond its usual error, and divalent YbCl₂ by 0.4, in our tests against measurement. It also puts Yb's filled 4f levels too high, which narrows the gap of a compound of divalent Yb or closes it."], "structure": {"cell": {"a": 4.122, "b": 4.26, "c": 25.311}, "sites": [["Yb", "2a", 0, 0, 0], ["Yb", "4j", 0.5, 0, 0.3544], ["Ga", "4i", 0, 0, 0.2515], ["Ga", "4i", 0, 0, 0.452], ["Ga", "4j", 0.5, 0, 0.0943], ["Ga", "4j", 0.5, 0, 0.1902]], "relaxed_in": "r²SCAN", "before_relaxation": {"source": "a calculated one from the Materials Project", "space_group": "Immm", "cell": {"a": 4.196, "b": 4.314, "c": 25.946}, "sites": [["Yb", "2a", 0, 0, 0], ["Yb", "4j", 0.5, 0, 0.3509], ["Ga", "4i", 0, 0, 0.2502], ["Ga", "4i", 0, 0, 0.4514], ["Ga", "4j", 0.5, 0, 0.0949], ["Ga", "4j", 0.5, 0, 0.1908]]}}, "values": {"formation_energy_eV_per_atom": -0.546, "energy_above_hull_meV_per_atom": 12, "cohesive_energy_eV_per_atom": 3.16, "band_gap_eV": 0.0, "states_at_fermi_level_per_eV_per_atom": 0.58, "unenhanced_sommerfeld_coefficient_mJ_per_K2_per_mol_of_atoms": 1.37, "density_g_per_cm3": 8.05, "volume_Å3_per_atom": 20.2, "magnetic_order": "none", "formation_energy_with_spin_orbit_eV_per_atom": -0.547, "band_gap_with_spin_orbit_eV": 0.0, "states_at_fermi_level_with_spin_orbit_per_eV_per_atom": null, "dimensions_of_bonding": 3, "is_polar": false, "nearest_neighbours_Å": {"Ga–Ga": 2.43, "Yb–Ga": 3.15}, "neighbours": {"Yb1": "12 Ga (4 at 3.15 and 8 at 3.20 Å)", "Yb2": "14 Ga at 3.17 to 3.42 Å", "Ga1": "8 Ga (2 at 2.58, 2 at 2.59 and 4 at 2.96 Å) and 4 Yb (2 at 3.32 and 2 at 3.42 Å) [distorted cuboctahedron]", "Ga2": "3 Ga at 2.43 Å and 6 Yb (4 at 3.20 and 2 at 3.22 Å)", "Ga3": "3 Ga at 2.43 Å and 6 Yb (2 at 3.15 and 4 at 3.24 Å)", "Ga4": "5 Ga (1 at 2.43, 2 at 2.58 and 2 at 2.59 Å) and 4 Yb at 3.17 Å"}, "lowest_mixture_of_other_formulas": [{"formula": "YbGa2", "space_group": "P6_3/mmc", "share_of_atoms": 0.545, "formation_energy_eV_per_atom": -0.668, "structure_is_from": "the Materials Project"}, {"formula": "YbGa4", "space_group": "C2/m", "share_of_atoms": 0.455, "formation_energy_eV_per_atom": -0.426, "structure_is_from": "the Materials Project"}], "energy_above_that_mixture_meV_per_atom": 12}, "notes_on_the_results": {"notes": ["The values with spin–orbit coupling rest on a further run, with no atom moved. All the others leave it out. The states vary steeply with energy near the Fermi level, so their average can be far from the density at that level itself.", "The relaxed crystal is itself among the listed phases, one from the Materials Project, and the Materials Project or the COD lists a sample in its space group.", "No lower state came from starting with parallel or opposed spins."]}, "run_times": {"relaxation_and_ground_state": ["r²SCAN single point, 6 runs (11 atoms): from 35 s (144 k-points, light settings) to 4.2 min (144 k-points, spin-polarised, light settings) on 4 vCPUs (AMD EPYC), summing to 10 min.", "r²SCAN single point, 4 runs (22 atoms, spin-polarised, light settings): from 82 s to 1.8 min (both of those: 72 k-points) on 16 vCPUs (AMD EPYC), summing to 6.4 min.", "r²SCAN relaxation, 3 runs (11 atoms, 200 k-points): from 26 s (2 steps) to 18 min (spin-polarised, 10 steps) on 16 vCPUs (AMD EPYC), summing to 25 min.", "r²SCAN relaxation, with its SCF unconverged (11 atoms, 200 k-points, spin-polarised, 2 steps): 4.1 min on 16 vCPUs (AMD EPYC).", "r²SCAN single point with band energies (11 atoms, 200 k-points, bands at 174 k-points): 26 s on 16 vCPUs (AMD EPYC).", "r²SCAN single point with density of states (11 atoms, 147 k-points, 1,176-point k-mesh for the density of states): 19 s on 16 vCPUs (AMD EPYC).", "r²SCAN+SOC single point with density of states (11 atoms, 147 k-points, 1,176-point k-mesh for the density of states): 6.0 min on 16 vCPUs (AMD EPYC).", "Together these used 12 vCPU-hours."]}}